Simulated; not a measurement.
{"formula": "V5Ge3C", "space_group": "P6_3/mcm", "property": "a calculation that gave no result", "of": {"calculation": "the spins' linear response", "settings": {"transition": "Néel", "functional": "r2SCAN"}}, "method": {"name": "the spins' linear response, for the crystal as relaxed in r²SCAN", "program": "dft"}, "caution": "The crystal's structure or ground state is in some doubt; see the notes after the results.", "structure": {"cell": {"a": 7.216, "c": 5.069}, "sites": [["V", "4d", "1/3", "2/3", 0], ["V", "6g", 0.2252, 0, 0.25], ["Ge", "6g", 0.5942, 0, 0.25], ["C", "2b", 0, 0, 0]], "relaxed_in": "r²SCAN", "starting_structure": "a calculated one from the Open Quantum Materials Database"}, "ground_state": {"method": "r²SCAN", "program": "dft", "energy_above_hull_meV_per_atom": 21, "magnetic_order": "antiferromagnetic"}, "notes_on_the_results": {"notes": ["The calculation in r²SCAN gave no ordering temperature. The response didn't end in the time that it was given, so there are no values.", "The remaining notes are on the crystal's structure and ground state.", "DFT often gives a metal weak moments that the real one lacks, so this one's may not be real."]}, "run_times": {"this_calculation": ["r²SCAN single point (18 atoms, 72 k-points, spin-polarised, light settings): 24 s on 16 vCPUs (Intel Xeon).", "r²SCAN single point with exchange couplings, unfinished (18 atoms, 384 k-points, spin-polarised): 5.0 h on 16 vCPUs (Intel Xeon).", "Together these used 80 vCPU-hours."]}}